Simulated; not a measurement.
{"formula": "Co4PdGa5", "space_group": "P4/mmm", "property": "altermagnetism and spin splitting", "method": {"name": "r²SCAN", "program": "dft", "known_error": "Its classing of a given order agreed with a second analysis for all 137 antiferromagnets in our tests, so it is as sure as the calculated order and structure."}, "notes": ["The remaining notes are on the crystal's structure and ground state.", "r²SCAN puts the magnetic metals Cr, Fe and Co too low in energy beside many of their compounds, so one that has been made can seem unstable, most of all where that element is among its competing phases.", "r²SCAN can give a metal moments that are too large, or that the real one lacks, and can choose the wrong order."], "values": {"is_altermagnet": false, "largest_spin_moment_within_a_sphere_μB": 0.91}, "structure": {"cell": {"a": 2.907, "c": 14.487}, "sites": [["Co", "2g", 0, 0, 0.2102], ["Co", "2g", 0, 0, 0.4041], ["Pd", "1a", 0, 0, 0], ["Ga", "1d", 0.5, 0.5, 0.5], ["Ga", "2h", 0.5, 0.5, 0.1162], ["Ga", "2h", 0.5, 0.5, 0.3074]], "relaxed_in": "r²SCAN", "starting_structure": "a calculated one from the Alexandria database"}, "ground_state": {"method": "r²SCAN", "program": "dft", "energy_above_hull_meV_per_atom": 28, "magnetic_order": "antiferromagnetic"}, "notes_on_the_results": {"notes": ["In the calculated order, spins are opposed in all of the Co2–Co2 pairs at 2.78 Å and in all of the Co1–Co2 pairs at 2.81 Å. An element's sites are numbered as they come in the structure. The real crystal's pattern can be another.", "It isn't an altermagnet, since a translation takes one spin's atoms to the other's, which makes the two spins' bands the same at every k-point. None of the orders that were searched is one."]}}